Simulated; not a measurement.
{"formula": "Ba2AgPuO6", "space_group": "I4/m", "property": "relaxed structure and formation energy", "method": {"name": "r²SCAN+U (U = 1 eV on Pu)", "program": "dft", "known_error": "On 18 oxides and halides of Np and Pu in our tests, each left out of the fit of its elements' energies, it missed measured formation enthalpies by 0.04 eV per atom on average, but, partly against estimated enthalpies, it put some halides 0.05 to 0.27 too low."}, "notes": ["A learned potential took the relaxation's first steps, and DFT finished it. No distortion of lower symmetry was looked for, except any that an order of spins or orbitals brings, so the crystal may be unstable against one.", "The values with spin–orbit coupling rest on a further run, with no atom moved and the spins started along c. All the others leave it out.", "The hull is built from a list of measured and predicted phases of these elements, in the same method. Most of those were relaxed by a learned potential and then loosely by DFT, which in a few left the potential's cell as it was.", "The energies of the metals with a U, and of O₂, F₂ and Cl₂, each have a shift that is fitted to measured formation enthalpies.", "The density takes Pu's mass number as 244.", "A label such as O1 counts that element's sites, in the structure's order.", "The formation energy is relative to fcc Ag, bcc Ba, Pu's fitted energy and O₂'s fitted energy.", "The moments on plutonium are the spins alone, without the orbital moment, which opposes the spin and is usually as large or larger. The real moments on plutonium, and their order, may be quite different, or they may vanish.", "Plutonium has no stable isotope, so this crystal is radioactive.", "Its gap is called direct or indirect in the zone of the magnetic cell, which is twice as large as the crystal's primitive cell and folds its bands.", "The formation energy isn't corrected for spin–orbit coupling.", "In our tests on NpO₂ and PuO₂, the gap in r²SCAN+U was 0.9 to 1.4 eV too narrow (against the measured gaps in McCleskey et al., J. Appl. Phys. 113, 013515, 2013).", "With spin–orbit coupling a gap in r²SCAN+U is usually too narrow, so it needn't be nearer the real one than the gap without.", "r²SCAN+U can choose the wrong magnetic order, or give one to a crystal that really has none."], "caution": "Some of these results are doubtful; see the notes after them.", "structure": {"cell": {"a": 6.031, "c": 8.77}, "sites": [["Ag", "2a", 0, 0, 0], ["Ba", "4d", 0, 0.5, 0.25], ["Pu", "2b", 0, 0, 0.5], ["O", "4e", 0, 0, 0.2701], ["O", "8h", 0.2172, 0.3242, 0]], "relaxed_in": "r²SCAN+U (U = 1 eV on Pu)", "before_relaxation": {"source": "a calculated one, made by putting other elements into a structure from the Materials Project or the Crystallography Open Database and relaxing it with the learned potential PET-OMat", "space_group": "I4/m", "cell": {"a": 6.119, "c": 8.84}, "sites": [["Ag", "2a", 0, 0, 0], ["Ba", "4d", 0, 0.5, 0.25], ["Pu", "2b", 0, 0, 0.5], ["O", "4e", 0, 0, 0.2705], ["O", "8h", 0.2179, 0.3287, 0]]}}, "values": {"formation_energy_eV_per_atom": -2.49, "energy_above_hull_meV_per_atom": 0, "band_gap_eV": 1.34, "gap_is_direct": true, "least_direct_gap_eV": 1.34, "density_g_per_cm3": 7.52, "volume_Å3_per_atom": 15.95, "magnetic_order": "antiferromagnetic", "kind_of_order_is_decided_in_this_method": true, "net_moment_μB_per_formula_unit": 0.0, "band_gap_with_spin_orbit_eV": 1.13, "dimensions_of_bonding": 3, "is_polar": false, "nearest_neighbours_Å": {"Pu–O": 2.01, "Ag–O": 2.35, "Ba–O": 2.77}, "neighbours": {"Ag": "6 O (4 at 2.35 and 2 at 2.37 Å) [AgO₆ octahedron]", "Ba": "12 O (4 at 2.77, 4 at 3.02 and 4 at 3.40 Å) [distorted BaO₁₂ cuboctahedron]", "Pu": "6 O (4 at 2.01 and 2 at 2.02 Å) [PuO₆ octahedron]", "O1": "1 Pu at 2.02 Å, 1 Ag at 2.37 Å and 4 Ba at 3.02 Å", "O2": "1 Pu at 2.01 Å, 1 Ag at 2.35 Å and 4 Ba (2 at 2.77 and 2 at 3.40 Å)"}, "shortest_distances_of_other_pairs_Å": {"Ag–Ba": 3.73, "Ba–Pu": 3.73}, "lowest_mixture_of_other_formulas": [{"formula": "Ba2PuO5", "space_group": "C2/c", "share_of_atoms": 0.571, "formation_energy_eV_per_atom": -3.037, "structure_is_from": "Alexandria"}, {"formula": "BaAg2O4", "space_group": "I4_1/a", "share_of_atoms": 0.2, "formation_energy_eV_per_atom": -1.159, "structure_is_by_analogy": true}, {"formula": "BaPuO4", "space_group": "Pbcm", "share_of_atoms": 0.171, "formation_energy_eV_per_atom": -2.996, "structure_is_by_analogy": true}, {"formula": "Ag3O", "space_group": "P-31m", "share_of_atoms": 0.057, "formation_energy_eV_per_atom": -0.165, "structure_is_from": "the Materials Project"}], "energy_above_that_mixture_meV_per_atom": 0}, "notes_on_the_results": {"notes": ["Through its 6 O, Ag shares faces with 8 Ba, and corners with 6 Pu. Through its 12 O, Ba shares faces with 4 Ag, 6 Ba and 4 Pu, and corners with 12 Ba. Through its 6 O, Pu shares faces with 8 Ba, and corners with 6 Ag.", "Another structure of this formula, one from Alexandria in space group C2/m, lies 1 meV per atom below the crystal, which counts as a tie, and has nearly the same volume.", "Occupations of the f shells' natural orbitals, out of 1 for each spin, with U = 1 eV on Pu: Pu, majority 0.99, 0.55 × 2, 0.54, 0.22 × 2, 0.21 and minority 0.35 × 3, 0.19 × 2, 0.18, 0.00. These 5f orbitals are found without spin–orbit coupling, which would mix them, so the real states are combinations of them.", "The electrons with a U may settle in several states, and this is the lowest that a search found in this cell."]}, "run_times": {"relaxation_and_ground_state": ["The learned potential PET-OMat, first guess at the structure, which DFT may not use (10 atoms): 8 s on 4 vCPUs (Intel Xeon).", "r²SCAN+U single point, 10 runs: from 9 s (10 atoms, 4×4×4 k-mesh, spin-polarised) to 62 s (20 atoms, 32 k-points, spin-polarised, light settings) on 4 vCPUs, summing to 5.5 min.", "r²SCAN+U single point, 4 runs (spin-polarised): from 13 s (10 atoms, 4×4×4 k-mesh) to 74 s (20 atoms, 108 k-points) on 16 vCPUs, summing to 2.4 min.", "r²SCAN+U search for the lowest filling of the orbitals, 2 runs (spin-polarised, light settings): 37 s (20 atoms, 12 k-points) and 1.7 min (10 atoms, 16 k-points) on 4 vCPUs (Intel Xeon).", "r²SCAN+U relaxation (10 atoms, 4×4×4 k-mesh, spin-polarised, 7 steps): 70 s on 4 vCPUs (Intel Xeon).", "r²SCAN+U single point with band energies, 4 runs (20 atoms, spin-polarised): from 34 s (108 k-points, bands at 15 k-points) to 2.4 min (108 k-points, bands at 145 k-points) on 16 vCPUs, summing to 5.0 min.", "r²SCAN+U+SOC single point with band energies, 2 runs (20 atoms, 24 k-points): 3.0 min (bands at 12 k-points) and 10 min (with a search for the band edges over many further k-points) on 16 vCPUs.", "Together these used 6.1 vCPU-hours."]}}